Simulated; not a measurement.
{"formula": "Sr2YCu2CoO7", "space_group": "Fmmm", "property": "magnetic ground state among collinear orders", "method": {"name": "r²SCAN+U (U = 2.3 eV on Co)", "program": "dft", "known_error": "On oxides and halides with a U in our tests, it told rightly whether a magnet has a net moment or is an antiferromagnet in 158 of 184, missed measured ordered moments by 0.3 μB on average, and gave an order to 10 of 11 that really have none. Its competing phases and elements may have used any of our builds. Put on one zero, their energies agreed within 0.13 meV per atom in nine of ten, but about one magnetic run in fifty ended in another state."}, "notes": ["The moments are spins alone, and a site's is that within a sphere whose radius is about 0.4 of its atom's shortest bond.", "A label such as O1 counts that element's sites, in the structure's order.", "r²SCAN binds monovalent Cu in oxides too weakly against divalent Cu and the metal, by about 0.1 eV for each Cu atom in our test against measurement. So it makes Cu₂O unstable against CuO and Cu, though the real one is stable."], "caution": "Some of these results are doubtful; see the notes after them.", "values": {"magnetic_order": "ferrimagnetic", "kind_of_order_is_decided_in_this_method": true, "net_moment_μB_per_formula_unit": 4.0, "magnetisation_T": 0.28, "site_moments_μB": {"Cu": [0.51, -0.51], "Co": 2.77, "O1": 0.31, "O5": 0.24}, "list_of_orders": [{"order": "parallel spins on Co with Cu opposed", "energy_meV_per_magnetic_atom": -70}, {"order": "spins opposed in all of the Co–Co pairs at 2.89 Å, all at 3.94 Å and all at 11.53 Å", "energy_meV_per_magnetic_atom": -60}, {"order": "spins opposed in all of the Co–Co pairs at 2.89 Å, all at 3.94 Å and none at 11.53 Å", "energy_meV_per_magnetic_atom": -52}, {"order": "parallel spins on Co with Cu opposed (0.2 to 0.5 μB on only 3/4 of the Cu)", "energy_meV_per_magnetic_atom": -33}, {"order": "parallel spins (0.1 μB on Cu)", "energy_meV_per_magnetic_atom": 0}]}, "structure": {"cell": {"a": 7.628, "b": 7.671, "c": 22.924}, "sites": [["Sr", "16m", 0, 0.2399, 0.0992], ["Y", "8c", 0, 0.25, 0.25], ["Cu", "16n", 0.2494, 0, 0.3212], ["Co", "8g", 0.3104, 0, 0], ["O", "8h", 0, 0.3276, 0], ["O", "8i", 0, 0, 0.1883], ["O", "8i", 0, 0, 0.314], ["O", "16j", 0.25, 0.25, 0.1867], ["O", "16n", 0.2329, 0, 0.075]], "relaxed_in": "r²SCAN+U (U = 2.3 eV on Co)", "starting_structure": "a calculated one from the Alexandria database"}, "ground_state": {"method": "r²SCAN+U", "program": "dft", "energy_above_hull_meV_per_atom": 13}, "notes_on_the_results": {"notes": ["By their coarse meshes of k-points, the list's energies can be several meV off.", "The pairs that O bridges at over 140° are Cu–O–Cu at 3.80 Å (170°) and 3.83 Å (167 to 169°), all opposed; and Co–O–Cu at 4.12 Å (158°), half opposed.", "This is the lowest state found from 27 collinear starts. The list's distances and energies, per magnetic atom, are from rougher runs with fewer k-points, on the structure relaxed from parallel spins. With the two compared states relaxed and with the full k-points, the best other state whose large spins aren't parallel lies 9.6 meV per magnetic atom higher. The list leaves out further states, from −62 up. In the list, the states at −33 and 0 are metals. The atoms that count as magnetic here are half of the Cu and all of the Co.", "The electrons with a U may settle in several states, and this is the lowest that a search found in this cell.", "The crystal has moments on Cu, which has no U, and in our tests on such compounds the gap in r²SCAN+U was typically a third of HSE06's."]}}